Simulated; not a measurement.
{"formula": "CsK2Tl3F6", "space_group": "C2/m", "property": "band gap", "method": {"name": "HSE06, without phonons or spin–orbit coupling, but for the values that name the coupling", "program": "dft", "known_error": "In our tests on ten halides of Tl or Pb, HSE06 without spin–orbit coupling missed the measured gap by 0.3 eV on average, either way."}, "notes": ["The change that spin–orbit coupling makes to the gap is from HSE06 made self-consistent with it.", "In our tests on five halides of Tl or Pb, HSE06's gap with the coupling was 0.4 to 1.0 eV narrower than the measured one.", "Coordinates of k are in the reciprocal axes of the conventional cell."], "structure": {"cell": {"a": 17.454, "b": 3.888, "c": 7.932, "beta": 102.95}, "sites": [["Cs", "2a", 0, 0, 0], ["K", "4i", 0.3298, 0, 0.652], ["Tl", "2c", 0, 0, 0.5], ["Tl", "4i", 0.3284, 0, 0.174], ["F", "4i", 0.1752, 0, 0.5937], ["F", "4i", 0.1844, 0, 0.1253], ["F", "4i", 0.4807, 0, 0.7235]], "relaxed_in": "r²SCAN", "starting_structure": "a calculated one from the Alexandria database"}, "values": {"band_gap_eV": 4.33, "gap_type": "direct", "valence_top_at": "zone-boundary point k = (0.5, 0.5, −0.5)", "conduction_bottom_at": "zone-boundary point k = (0.5, 0.5, −0.5)", "least_direct_gap_eV": 4.33, "band_gap_with_spin_orbit_eV": 4.16, "least_direct_gap_with_spin_orbit_eV": 4.16}, "ground_state": {"method": "r²SCAN", "program": "dft", "energy_above_hull_meV_per_atom": 34, "band_gap_eV": 3.62, "band_gap_with_spin_orbit_eV": 3.43, "magnetic_order": "none"}, "run_times": {"this_property": ["HSE06 single point with band energies, 2 runs (12 atoms): 11 s (15 k-points, bands at 2 k-points) and 19 s (25 k-points, bands at 8 k-points) on 16 vCPUs (Intel Xeon).", "HSE06+SOC single point with band energies (12 atoms, 15 k-points, bands at 2 k-points): 82 s on 16 vCPUs (Intel Xeon).", "Together these used 30 vCPU-minutes."]}}